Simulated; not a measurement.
{"formula": "DyFeO3", "space_group": "Pnma", "property": "the electronic and static permittivities, Born charges and optical vibrations at Γ", "method": {"name": "the dielectric response, starting from the crystal as relaxed in revPBE", "program": "our DFT code", "run_in": "revPBE", "as_run": ["Our DFT code calculated the response to a field and the vibrations at Γ by perturbation theory in revPBE, for the relaxed crystal, in its magnetic order."], "by_quantity": ["birefringence: revPBE, of the electrons alone, at long wavelengths; in size", "refractive index: revPBE, of the electrons alone, at long wavelengths"], "in_general": "Perturbation theory gives the electronic permittivity and, except in most magnets, the Born charges. Where it can't take the ground state's functional, another stands in. Harmonic vibrations give the ions' part. Against measurements, r²SCAN's electronic permittivity was typically 5% off (HSE06's 2%), at worst 31% high or 66% low, and the top frequency 3%. Across 120 crystals, r²SCAN's static permittivity was typically 4% off below 20, and 21% above. Our DFT code gives the electrons' response and force constants. A repeat uses VASP. Our own scripts take slopes where runs give only forces or Berry phases, impose symmetry and sum rules, find the modes, and apply Gonze and Lee's formulas.", "caveats": ["In our tests r²SCAN's ε∞ was 7% above measurement in GaAs, but 29% in Cu₂O, whose band edge has d states.", "Our PAW files hold the 4f electrons of Dy in the core, as those of a trivalent ion, so its 4f moments and levels are left out unless a method treats that shell by name."]}, "notes": ["Our DFT code calculated the response to a field and the vibrations at Γ by perturbation theory in revPBE, for the relaxed crystal, in its magnetic order."], "caution": "Some of these results are doubtful; see the notes after them.", "structure": {"cell": {"a": 5.684, "b": 7.714, "c": 5.322}, "sites": [["Dy", "4c", 0.072, 0.25, 0.4791], ["Fe", "4a", 0, 0, 0], ["O", "4c", 0.4588, 0.25, 0.6151], ["O", "8d", 0.1939, 0.5591, 0.6942]], "relaxed_in": "revPBE", "starting_structure": "a measured one from the Crystallography Open Database"}, "values": {"electronic_permittivity": 10.27, "static_permittivity": 53.8, "refractive_index": 3.204, "birefringence": 0.17, "lowest_optical_vibration_at_Γ_in_cm⁻¹": 64, "highest_vibration_at_Γ_without_the_longitudinal_shift_in_cm⁻¹": 538, "highest_vibration_at_Γ_with_the_longitudinal_shift_in_cm⁻¹": 541}, "notes_on_the_results": {"notes": ["Electronic permittivity ε∞, with the ions held: 10.85 along a, 10.19 along b and 9.76 along c, with a mean of 10.27. Well below the gap and above the vibrations, the mean gives a refractive index of 3.204, and the birefringence is 0.170. In revPBE, whose gaps are usually too narrow, the least direct gap is only 0.71 eV, so the index and the figures that follow from it may be too large. In our tests r²SCAN's ε∞ was 7% above measurement in GaAs, but 29% in Cu₂O, whose band edge has d states.", "Born charges in e, as means over directions: Dy +3.89 (principal values +3.63, +3.74 and +4.31), Fe +4.88, O1 −2.93 (principal values −3.79, −2.94 and −2.08), O2 −2.92 (principal values −3.95, −2.52 and −2.29).", "Static permittivity, with the ions free and the cell held: 54.6 along a, 57.1 along b and 49.8 along c, with a mean of 53.8. Of the 43.6 that the ions add to the mean, 8.02 comes from the vibration at 183 cm⁻¹ (kinetic energy 57% Fe and 37% O), 6.96 from that at 195 cm⁻¹ (67% O, 17% Fe and 15% Dy) and 5.62 from that at 136 cm⁻¹ (61% Fe and 38% O). The lowest vibration that adds 0.1 or more is at 88 cm⁻¹ (73% Dy and 24% Fe), and adds 0.94. The polar vibrations' mean frequency, weighted by what each adds and taken over inverse squares, is 173 cm⁻¹.", "Optical vibrations at Γ, without the longitudinal shift, run from 64 to 538 cm⁻¹, and number 57. The lowest one's kinetic energy is 77% Dy, 12% O and 11% Fe, and the highest one's 100% O. With the field that a long polar wave brings, the highest frequency in any direction is 541 cm⁻¹, and that vibration's kinetic energy is 87% O and 11% Fe."], "on_the_method": {"caveats": ["In revPBE, whose gaps are usually too narrow, the least direct gap is only 0.71 eV, so the index and the figures that follow from it may be too large."]}}, "run_times": {"this_calculation": ["Our DFT code, revPBE DFPT Γ-point phonons, permittivity and Born charges with their ground state (20 atoms, 180 k-points, 720-point k-mesh for the field's response in a reduced basis, spin-polarised): 79 min on 16 vCPUs (Intel Xeon)."]}}